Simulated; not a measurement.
{"formula": "Ti3NiAl2O", "space_group": "Fd-3m", "property": "electron–phonon coupling and superconductivity", "method": {"name": "Harmonic phonons and their coupling to the electrons by linear response in r²SCAN, without spin–orbit coupling, and then the isotropic Eliashberg equations, with an assumed μ* of 0.13, the conventional value (arXiv:cond-mat/9604124), which we take at the phonons' root mean square energy", "program": "dft", "known_error": "In our tests on 39 superconductors it gave 0.3 to 5.5 times the measured transition temperature, and typically 1.3 times, on 20 its λ was typically 1.5 times the value inferred from experiment, and a few metals that hardly superconduct, or don't, got transitions of up to 12 K."}, "notes": ["The mesh of phonons stands for a supercell 11 Å wide. The electrons' smearing of 0.4 eV, with which the phonons were calculated, can hide a weak charge-density wave. For the sums over the Fermi surface, the phonons and their coupling were interpolated onto a much denser mesh.", "Our own script gets the gap at 0 K, which is Δ and not 2Δ, from the isotropic transition by Mitrović's fit, the coherence length from that gap, and the penetration depth from λ and the plasma energy, as means over directions for a crystal without defects."], "caution": "Some of these results are doubtful; see the notes after them.", "structure": {"origin_choice": 2, "cell": {"a": 11.32}, "sites": [["Ti", "48f", 0.4395, 0.125, 0.125], ["Ni", "16c", 0, 0, 0], ["Al", "32e", 0.2076, 0.2076, 0.2076], ["O", "16d", 0.5, 0.5, 0.5]], "relaxed_in": "r²SCAN", "starting_structure": "a measured one from the Crystallography Open Database"}, "values": {"electron_phonon_coupling_lambda": 0.4, "lambda_by_the_element_that_moves": {"Ti": 0.24, "Ni": 0.06, "Al": 0.05, "O": 0.04}, "three_lowest_branches_share_of_lambda_percent": 3, "most_strongly_coupled_share_of_the_zone_that_gives_half_of_lambda_percent": 47, "superconducting_temperature_K": 0.52, "superconducting_temperature_at_other_mu_star_K": {"0.10": 1.2, "0.16": 0.17}, "superconducting_temperature_anisotropic_K": 0.53, "superconducting_temperature_by_mcmillans_formula_K": 0.58, "superconducting_temperature_by_allen_and_dynes_formula_K": 0.59, "superconducting_gap_meV": 0.079, "london_penetration_depth_nm": 130, "coherence_length_nm": 330, "sommerfeld_coefficient_with_phonon_enhancement_mJ_per_K2_per_mol_of_formula_units": 12, "states_of_both_spins_at_fermi_level_per_eV_per_atom": 0.53, "plasma_energy_eV": 1.8, "root_mean_square_fermi_speed_1e6_m_per_s": 0.17, "coupling_weighted_logarithmic_mean_phonon_energy_meV": 28, "coupling_weighted_root_mean_square_phonon_energy_meV": 32, "lambda_times_mean_square_phonon_energy_meV2": 410, "phonon_energy_below_which_half_of_lambda_lies_meV": 25, "highest_phonon_energy_meV": 60}, "ground_state": {"method": "r²SCAN", "program": "dft", "energy_above_hull_meV_per_atom": 0, "magnetic_order": "none"}, "notes_on_the_results": {"notes": ["The anisotropic transition temperature is from equations that let the gap vary over the Fermi surface, and follow the density of states away from the Fermi level. At a quarter of that temperature, the middle 90% of the states at the Fermi level have gaps of 0.073 to 0.089 meV, a spread of 21% of their mean. With a transition under 1 K, that spread is unsure, and isn't among the values.", "With an eighth of the points on the mesh for the Fermi surface, λ comes out within 1%, and the transition within 0.1 K. The full mesh's density of states is within 3% of the converged one. The phonons' own mesh wasn't refined. At q = (0.5, 0.5, 0.5) in the reciprocal axes of the cell that is given, where a distortion would double the primitive cell, the phonons are merely interpolated, so an instability there could be missed."]}, "run_times": {"this_property": ["r²SCAN single point, 2 runs (28 atoms): 10 s (3×3×3 k-mesh) and 21 s (6×6×6 k-mesh) on 4 vCPUs.", "r²SCAN relaxation (28 atoms, 5×5×5 k-mesh, 2 steps): 7 s on 16 vCPUs (AMD EPYC).", "r²SCAN DFPT electron–phonon coupling with its ground state, Boltzmann resistivity and Eliashberg equations (28 atoms, 108 k-points, 4-point q-mesh, 2,048-point fine k- and q-mesh): 93 min on 60 vCPUs (Intel Xeon).", "Together these used 93 vCPU-hours."]}}